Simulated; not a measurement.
{"formula": "BaAuGe", "space_group": "P6_3/mmc", "property": "Bader charges", "method": {"name": "r²SCAN, with Bader's analysis of the density", "program": "our DFT code", "known_error": "In our tests on over 100 crystals, our DFT code's and VASP's mean charges of an element differed by 0.01 e in the median, and by about 0.3 e at most, in perchlorates, where our DFT code's match a calculation with all the electrons."}, "notes": ["A Bader charge is not an oxidation state: in a salt it's usually smaller, and in an alloy it also counts how the atoms share the space.", "Our own script averages the atoms' charges, and gives any maximum of the density on a bond between two like atoms of a non-metal or metalloid to those atoms.", "Electrons between the atoms, as in an electride, count as an atom's unless the density has a maximum there.", "The values leave out spin–orbit coupling."], "caution": "The crystal's structure or ground state is in some doubt; see the notes after the results.", "values": {"mean_charges_e": {"Ba": 1.33, "Au": -0.92, "Ge": -0.4}, "mean_basin_volumes_Å3": {"Ba": 27.9, "Au": 30.2, "Ge": 26.6}}, "structure": {"cell": {"a": 4.463, "c": 9.82}, "sites": [["Ba", "2a", 0, 0, 0], ["Au", "2c", "1/3", "2/3", 0.25], ["Ge", "2d", "1/3", "2/3", 0.75]], "relaxed_in": "r²SCAN", "starting_structure": "a calculated one from the Alexandria database"}, "ground_state": {"method": "r²SCAN", "program": "our DFT code", "energy_above_hull_meV_per_atom": 35, "magnetic_order": "ferromagnetic", "kind_of_order_is_decided_in_this_method": false}, "notes_on_the_results": {"notes": ["The remaining notes are on the crystal's structure and ground state.", "The magnetic order is undecided, since the lowest states are too close to rank with confidence. DFT often gives a metal weak moments that the real one lacks, so this one's may not be real."]}, "run_times": {"this_property": ["Our DFT code, r²SCAN single point with Bader charges (6 atoms, 605 k-points, spin-polarised): 57 s on 4 vCPUs (Intel Xeon)."]}}